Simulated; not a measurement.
{"formula": "PrRhO3", "space_group": "Pnma", "property": "lattice thermal conductivity", "of": {"temperature_K": 300}, "method": {"name": "the phonons' Boltzmann equation with three-phonon, four-phonon and isotope scattering, and wave-like tunnelling between branches, on forces from r²SCAN", "program": "Our DFT code, phono3py 4.13 and FourPhonon 1.3, with our own scripts for the force constants", "known_error": "In our test of r²SCAN near 300 K on 44 crystals that are bonded in three dimensions, it lay typically 13% above single crystals' measured values and 50% above polycrystals', and one in ten was off by a factor of 2."}, "notes": ["The conductivity is a mean over directions, for the perfect lattice as it is at 0 K, whether or not that survives to this temperature.", "The force constants were fitted to the forces in 70 randomly displaced supercells, with Born charges found by perturbation theory in our DFT code with r²SCAN.", "The strongest bonds set the cubic forces' share, which says little of a loosely held atom.", "The carriers' medians are weighted by the heat that each mode carries, and that of the free path needn't be the product of the other two. These medians follow whichever modes still carry the heat, so more scattering can raise them.", "Branches are counted from the lowest at each wavevector.", "The phonons' mesh has 315 wavevectors, and a listed mode's share of the heat is that of all its equivalent wavevectors together. The modes nearest Γ also stand for the longer waves that the mesh misses, so their shares, and those of the lowest frequencies, depend on the mesh.", "Tunnelling between branches is in the conductivity, and is left out of the shares of the heat and of the medians.", "The 4f levels of Pr, which scatter phonons and hold heat in a real crystal, are left out.", "An element's sites are numbered in the order in which the structure lists them.", "Wavevectors q are in the reciprocal axes of the conventional cell.", "Our tests of these vibrations against measurement had no crystal with a partly filled 4f shell in the core.", "The remaining notes are on the crystal's structure and ground state.", "Pr is calculated as trivalent, with its 4f electrons held in the core, so their moment and levels are left out. Its PAW file is pslibrary's, regenerated with an added f projector that was set by agreement with VASP.", "Pr's filled 4f level can really lie above the anions' bands, and narrow the gap greatly."], "caution": "The crystal's structure or ground state is in some doubt; see the notes after the results.", "structure": {"cell": {"a": 5.819, "b": 7.847, "c": 5.418}, "sites": [["Pr", "4c", 0.072, 0.25, 0.4781], ["Rh", "4a", 0, 0, 0], ["O", "4c", 0.4709, 0.25, 0.6026], ["O", "8d", 0.1984, 0.5506, 0.6895]], "relaxed_in": "r²SCAN", "starting_structure": "a measured one from the Crystallography Open Database"}, "values": {"conductivity_W_per_m_K": 7.3, "conductivity_by_axis_W_per_m_K": {"a": 7.7, "b": 6.8, "c": 7.3}, "isotopically_pure_conductivity_W_per_m_K": 7.3, "conductivity_in_100_nm_grains_W_per_m_K": 5.0, "conductivity_by_axis_within_one_100_nm_grain_W_per_m_K": {"a": 5.4, "b": 4.8, "c": 4.8}, "frequency_below_which_heat_is_carried_in_100_nm_grains_cm-1": {"50%": 88, "90%": 227}, "percent_of_heat_by_the_lowest_three_branches_in_100_nm_grains": 49, "lattice_thermal_diffusivity_mm2_per_s": 2.7, "isochoric_heat_capacity_MJ_per_m3_K": 2.66, "heat_carriers": {"median_free_path_nm": 28, "median_speed_km_per_s": 2.8, "median_lifetime_ps": 10, "percent_of_heat_capacity_that_carries_half_the_heat": 1.2}, "frequency_below_which_heat_is_carried_cm-1": {"50%": 71, "90%": 202}, "percent_of_heat_by_frequency_cm-1": {"0 to 50": 29, "50 to 100": 37, "100 to 150": 8, "150 to 200": 15, "200 to 250": 5, "250 to 300": 1, "over 300": 5}, "percent_of_heat_by_branch": {"1": 19, "2": 18, "3": 26, "4": 3, "5": 2, "6": 2, "7 to 60": 30}, "modes_that_carry_the_most_heat": [{"branch": 3, "at": "q = (0, 0, 1/9)", "equivalent_wavevectors": 2, "frequency_cm-1": 38, "speed_km_per_s": 5.4, "lifetime_ps": 76, "percent_of_heat": 5.1}, {"branch": 3, "at": "q = (1/7, 0, 1/9)", "equivalent_wavevectors": 4, "frequency_cm-1": 68, "speed_km_per_s": 5.8, "lifetime_ps": 23, "percent_of_heat": 3.7}, {"branch": 3, "at": "q = (1/7, 0, 0)", "equivalent_wavevectors": 2, "frequency_cm-1": 47, "speed_km_per_s": 5.5, "lifetime_ps": 35, "percent_of_heat": 3.2}, {"branch": 3, "at": "q = (1/7, 1/5, 0)", "equivalent_wavevectors": 4, "frequency_cm-1": 72, "speed_km_per_s": 5.7, "lifetime_ps": 18, "percent_of_heat": 3.0}, {"branch": 3, "at": "q = (0, 1/5, 0)", "equivalent_wavevectors": 2, "frequency_cm-1": 55, "speed_km_per_s": 6.2, "lifetime_ps": 23, "percent_of_heat": 2.8}, {"branch": 3, "at": "q = (1/7, 1/5, 1/9)", "equivalent_wavevectors": 8, "frequency_cm-1": 82, "speed_km_per_s": 5.3, "lifetime_ps": 11, "percent_of_heat": 2.6}, {"branch": 3, "at": "q = (0, 1/5, 1/9)", "equivalent_wavevectors": 4, "frequency_cm-1": 63, "speed_km_per_s": 5.5, "lifetime_ps": 13, "percent_of_heat": 2.0}, {"branch": 1, "at": "q = (0, 1/5, 1/9)", "equivalent_wavevectors": 4, "frequency_cm-1": 34, "speed_km_per_s": 3.0, "lifetime_ps": 43, "percent_of_heat": 1.9}], "heat_capacity_weighted_anharmonic_linewidth_percent_of_frequency": 1.8, "cubic_forces_at_classical_thermal_displacements_percent_of_harmonic": 16, "four_phonon_percent_of_heat_carrying_phonons_scattering": 7, "tunnelling_percent_of_conductivity": 5}, "ground_state": {"method": "r²SCAN", "program": "our DFT code", "energy_above_hull_meV_per_atom": 0, "magnetic_order_without_4f_moments": "none"}, "notes_on_the_results": {"notes": ["The conductivity would be 8% higher without four-phonon scattering, and 1% lower in the relaxation-time approximation.", "Our own correction for the longest sound waves, which phono3py's mesh samples poorly, gives 13% of the conductivity.", "The grains' walls are taken to scatter every phonon. The conductivity in grains includes 0.33 W/(m K) of tunnelling, which was calculated again with the walls' scattering added to the modes' widths. The values by axis within one grain include tunnelling.", "Tunnelling isn't calculated again for the mean values without four-phonon scattering and with one isotope of each element, but is held at 0.33 W/(m K).", "By the fitted force constants, the lowest optical mode at Γ is 88 cm⁻¹, with 70% of its kinetic energy on Pr, 19% on Rh and 11% on O (11% on O2); and the lowest mode of the waves that double the cell, at q = (0, 1/2, 0), is 55 cm⁻¹, moving the atoms mostly along c, with 54% of its kinetic energy on Pr, 31% on Rh and 15% on O (10% on O2). A mode can be low because its atoms are heavy, so these shares needn't show which atom is held most loosely.", "A separate calculation of its harmonic spectrum, by frozen waves, found no imaginary mode at its own wavevectors.", "The remaining notes are on the crystal's structure and ground state.", "In our tests on compounds of Rh, Ir, Pd, Pt or Au with oxygen or a halogen, so narrow a gap in r²SCAN was typically 45 to 65% narrower than HSE06's, which may itself be too wide."]}, "run_times": {"this_property": ["Drawing of randomly displaced supercells: 2 s on 4 vCPUs (AMD EPYC).", "Our DFT code, r²SCAN single point, 74 runs: from 12 s (60 atoms, 2×2×2 k-mesh) to 39 s (100 atoms, 12 k-points) on 16 vCPUs (AMD EPYC), summing to 28 min.", "Our DFT code, r²SCAN DFPT permittivity and Born charges with their ground state (20 atoms, 96 k-points, 384-point k-mesh for the field's response in a reduced basis): 4.4 min on 16 vCPUs (AMD EPYC).", "phono3py and FourPhonon, phonon Boltzmann transport with three-phonon scattering and randomly sampled four-phonon processes, after a fit of force constants to given forces (20 atoms, 315 three-phonon q-points): 5.2 min on 16 vCPUs (Intel Xeon).", "Together these used 10 vCPU-hours."]}}